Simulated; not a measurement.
{"formula": "KSbSe2", "space_group": "P-1", "property": "the gap and the moments in a hybrid functional", "method": {"name": "a hybrid functional, starting from the crystal as relaxed in r²SCAN+rVV10", "program": "dft", "settings": {"hybrid": "B3LYP"}, "run_in": "B3LYP", "as_run": ["The DFT code calculated the crystal as relaxed in r²SCAN+rVV10, with no atom moved, in B3LYP, which has 20% exact exchange at every range, with parameters fitted to molecules."], "in_general": "Bands and any moments are made self-consistent in the hybrid from the ground state's magnetic order, with atoms held and without spin–orbit coupling. The less a crystal screens, the more exact exchange it needs. In our tests against 125 nonmagnetic solids' measured gaps, HSE06 was mostly nearer where PBE0 gave under 5 eV, which averaged 0.5 too wide. PBE0 was nearer above. Beyond 6.5 eV both fell short. The DFT code gives the levels and the moments, and our own scripts find the band edges among them."}, "notes": ["The DFT code calculated the crystal as relaxed in r²SCAN+rVV10, with no atom moved, in B3LYP, which has 20% exact exchange at every range, with parameters fitted to molecules."], "values": {"band_gap_by_B3LYP_in_eV": 2.5}, "structure": {"cell": {"a": 6.435, "b": 6.435, "c": 12.427, "alpha": 99.34, "beta": 99.13, "gamma": 103.32}, "sites": [["K", "2i", 0.063, 0.3236, 0.1538], ["K", "2i", 0.4125, 0.7244, 0.5868], ["Sb", "2i", 0.0772, 0.1989, 0.65], ["Sb", "2i", 0.4897, 0.7742, 0.087], ["Se", "2i", 0.0681, 0.216, 0.4066], ["Se", "2i", 0.1009, 0.2142, 0.8796], ["Se", "2i", 0.4757, 0.8155, 0.8628], ["Se", "2i", 0.493, 0.2524, 0.6753]], "relaxed_in": "r²SCAN+rVV10", "starting_structure": "a measured one from the Crystallography Open Database"}, "notes_on_the_results": {"notes": ["Band gap (B3LYP): 2.50 eV, indirect, from the zone-boundary point k = (0.5, −0.5, 0) to a point near k = (−0.49, 0.15, 0.32). The least direct gap is 2.53 eV, at a point near k = (−0.48, 0.46, 0.1). r²SCAN+rVV10's own gap is 1.64 eV, from the zone-boundary point k = (0, 0.5, 0) to a point near k = (−0.49, 0.15, 0.32), and its least direct gap is 1.72 eV. Here k is in the reciprocal axes of the conventional cell."]}, "run_times": {"this_calculation": ["B3LYP single point with band energies (16 atoms, 24 k-points, bands at 9 k-points): 39 s on 32 vCPUs (AMD EPYC)."]}}